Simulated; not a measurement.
{"series": "The resistance that guests add to the Σ5 (310)[001] symmetric tilt boundary of Mo (bcc)", "what_changes": "the guest", "about": "These values are gathered from the members' own records, and the series may have further members that aren't given here. A pair of members is compared in the methods that have both. The methods disagree on it if two put it in opposite orders, each by more than any stated margin, and it's otherwise too close to tell if one is within that margin. Signs are counted likewise. A percentage is null where the mean size is within the margin. Agreement between methods doesn't show that they're right.", "quantities": [{"quantity": "the added specific resistance at 1.27 guests per nm², in fΩ m²", "methods_and_checks": [{"for": ["Ag", "Al", "B", "C", "Cl", "Cu", "F", "H", "Mg", "N", "Ni", "O", "P", "Ru", "S", "Sc", "Si", "Sn", "Ta", "Ti", "W", "Zn"], "about": "Landauer transmission from plane-wave DFT, in r²SCAN, PBEsol and LAK (the meta-GGA of Lebeda, Aschebrock and Kümmel), across one flat, ordered boundary that r²SCAN relaxed from potentials' proposals. The resistance leaves out the perfect crystals' ballistic one. We found no usable measurement of what a known amount of an impurity adds to a boundary's resistance. On elemental metals' clean boundaries this method missed its lab check, as in earlier studies, since real polycrystals resisted up to several times as much. The guests are an ordered array, relaxed from the lowest site that a dilute search found."}, {"for": ["Mn"], "about": "The resistance leaves out the perfect crystals' ballistic one. We found no usable measurement of what a known amount of an impurity adds to a boundary's resistance. On elemental metals' clean boundaries this method missed its lab check, as in earlier studies, since real polycrystals resisted up to several times as much. The guests are an ordered array, relaxed from the lowest site that a dilute search found."}], "members": [{"member": "Ag", "note": "The clean boundary has 0.668 fΩ m² in r²SCAN. In r²SCAN and PBEsol and LAK this cell or the clean one lacks the second, refined self-consistent run, so their difference is less sure.", "r²SCAN": 0.19, "PBEsol": 0.18, "LAK": 0.2}, {"member": "Al", "note": "The clean boundary has 0.668 fΩ m² in r²SCAN. In r²SCAN and PBEsol and LAK this cell or the clean one lacks the second, refined self-consistent run, so their difference is less sure.", "r²SCAN": 0.149, "PBEsol": 0.141, "LAK": 0.158}, {"member": "B", "note": "The clean boundary has 0.666 fΩ m² in r²SCAN. In LAK this cell or the clean one lacks the second, refined self-consistent run, so their difference is less sure.", "r²SCAN": 0.034, "PBEsol": 0.038, "LAK": 0.03}, {"member": "C", "note": "The clean boundary has 0.666 fΩ m² in r²SCAN. In r²SCAN and LAK this cell or the clean one lacks the second, refined self-consistent run, so their difference is less sure.", "r²SCAN": 0.096, "PBEsol": 0.092, "LAK": 0.095}, {"member": "Cl", "note": "The clean boundary has 0.668 fΩ m² in r²SCAN. In r²SCAN and PBEsol and LAK this cell or the clean one lacks the second, refined self-consistent run, so their difference is less sure.", "r²SCAN": 0.193, "PBEsol": 0.184, "LAK": 0.205}, {"member": "Cu", "note": "The clean boundary has 0.668 fΩ m² in r²SCAN. In r²SCAN and PBEsol and LAK this cell or the clean one lacks the second, refined self-consistent run, so their difference is less sure.", "r²SCAN": 0.134, "PBEsol": 0.128, "LAK": 0.143}, {"member": "F", "note": "The clean boundary has 0.666 fΩ m² in r²SCAN. In PBEsol and LAK this cell or the clean one lacks the second, refined self-consistent run, so their difference is less sure.", "r²SCAN": 0.133, "PBEsol": 0.13, "LAK": 0.137}, {"member": "H", "note": "The clean boundary has 0.666 fΩ m² in r²SCAN.", "r²SCAN": 0.027, "PBEsol": 0.028, "LAK": 0.027}, {"member": "Mg", "note": "The clean boundary has 0.668 fΩ m² in r²SCAN. In r²SCAN and PBEsol and LAK this cell or the clean one lacks the second, refined self-consistent run, so their difference is less sure.", "r²SCAN": 0.187, "PBEsol": 0.179, "LAK": 0.195}, {"member": "Mn", "r²SCAN": 0.091, "PBEsol": 0.047, "LDA": 0.033}, {"member": "N", "note": "The clean boundary has 0.666 fΩ m² in r²SCAN. In r²SCAN and PBEsol this cell or the clean one lacks the second, refined self-consistent run, so their difference is less sure.", "r²SCAN": 0.137, "PBEsol": 0.13, "LAK": 0.14}, {"member": "Ni", "note": "The clean boundary has 0.666 fΩ m² in r²SCAN. In r²SCAN and LAK this cell or the clean one lacks the second, refined self-consistent run, so their difference is less sure.", "r²SCAN": 0.099, "PBEsol": 0.095, "LAK": 0.1}, {"member": "O", "note": "The clean boundary has 0.666 fΩ m² in r²SCAN. In r²SCAN and PBEsol and LAK this cell or the clean one lacks the second, refined self-consistent run, so their difference is less sure.", "r²SCAN": 0.114, "PBEsol": 0.113, "LAK": 0.113}, {"member": "P", "note": "The clean boundary has 0.668 fΩ m² in r²SCAN. In r²SCAN and PBEsol and LAK this cell or the clean one lacks the second, refined self-consistent run, so their difference is less sure.", "r²SCAN": 0.079, "PBEsol": 0.078, "LAK": 0.077}, {"member": "Ru", "note": "The clean boundary has 0.668 fΩ m² in r²SCAN. In r²SCAN and PBEsol and LAK this cell or the clean one lacks the second, refined self-consistent run, so their difference is less sure.", "r²SCAN": 0.031, "PBEsol": 0.033, "LAK": 0.03}, {"member": "S", "note": "The clean boundary has 0.668 fΩ m² in r²SCAN. In r²SCAN and PBEsol and LAK this cell or the clean one lacks the second, refined self-consistent run, so their difference is less sure.", "r²SCAN": 0.113, "PBEsol": 0.111, "LAK": 0.115}, {"member": "Sc", "note": "The clean boundary has 0.668 fΩ m² in r²SCAN. In r²SCAN and PBEsol and LAK this cell or the clean one lacks the second, refined self-consistent run, so their difference is less sure.", "r²SCAN": 0.135, "PBEsol": 0.129, "LAK": 0.139}, {"member": "Si", "note": "The clean boundary has 0.666 fΩ m² in r²SCAN.", "r²SCAN": 0.104, "PBEsol": 0.1, "LAK": 0.11}, {"member": "Sn", "note": "The clean boundary has 0.668 fΩ m² in r²SCAN. In r²SCAN and PBEsol and LAK this cell or the clean one lacks the second, refined self-consistent run, so their difference is less sure.", "r²SCAN": 0.187, "PBEsol": 0.179, "LAK": 0.197}, {"member": "Ta", "note": "The clean boundary has 0.668 fΩ m² in r²SCAN. In r²SCAN the guest hardly binds to this boundary, if at all, so it wouldn't gather there. Its site lies 0.0 Å from the plane. In r²SCAN and PBEsol and LAK this cell or the clean one lacks the second, refined self-consistent run, so their difference is less sure.", "r²SCAN": 0.03, "PBEsol": 0.03, "LAK": 0.033}, {"member": "Ti", "note": "The clean boundary has 0.668 fΩ m² in r²SCAN. In r²SCAN the guest hardly binds to this boundary, if at all, so it wouldn't gather there. Its site lies 4.1 Å from the plane, inside a grain. In r²SCAN and PBEsol and LAK this cell or the clean one lacks the second, refined self-consistent run, so their difference is less sure.", "r²SCAN": 0.045, "PBEsol": 0.042, "LAK": 0.05}, {"member": "W", "note": "The clean boundary has 0.668 fΩ m² in r²SCAN. In r²SCAN the guest hardly binds to this boundary, if at all, so it wouldn't gather there. Its site lies 3.1 Å from the plane, inside a grain. In r²SCAN and PBEsol and LAK this cell or the clean one lacks the second, refined self-consistent run, so their difference is less sure.", "r²SCAN": 0.003, "PBEsol": 0.001, "LAK": 0.007}, {"member": "Zn", "note": "The clean boundary has 0.668 fΩ m² in r²SCAN. In r²SCAN and PBEsol and LAK this cell or the clean one lacks the second, refined self-consistent run, so their difference is less sure.", "r²SCAN": 0.152, "PBEsol": 0.144, "LAK": 0.163}], "agreement": {"margin": 0.02, "PBEsol against r²SCAN": {"on_each_member's_sign": {"agree": 22, "disagree": 0, "too_close_to_tell": 1}, "on_each_pair's_order": {"agree": 193, "disagree": 0, "too_close_to_tell": 60}, "mean_difference": -0.0057, "mean_absolute_difference_as_percent_of_the_mean_size": 5.9, "mean_absolute_difference_in_changes_between_members_as_percent_of_their_mean_size": 11.3}, "LAK against r²SCAN": {"on_each_member's_sign": {"agree": 21, "disagree": 0, "too_close_to_tell": 1}, "on_each_pair's_order": {"agree": 184, "disagree": 0, "too_close_to_tell": 47}, "mean_difference": 0.00418, "mean_absolute_difference_as_percent_of_the_mean_size": 4.6, "mean_absolute_difference_in_changes_between_members_as_percent_of_their_mean_size": 8.0}}}, {"quantity": "the added specific resistance at 3.19 guests per nm², in fΩ m²", "methods_and_checks": [{"for": ["Ag", "Al", "B", "C", "Cl", "Cu", "F", "H", "Mg", "N", "Ni", "O", "P", "Ru", "S", "Sc", "Si", "Sn", "Ta", "Ti", "W", "Zn"], "about": "Landauer transmission from plane-wave DFT, in r²SCAN, PBEsol and LAK (the meta-GGA of Lebeda, Aschebrock and Kümmel), across one flat, ordered boundary that r²SCAN relaxed from potentials' proposals. The resistance leaves out the perfect crystals' ballistic one. We found no usable measurement of what a known amount of an impurity adds to a boundary's resistance. On elemental metals' clean boundaries this method missed its lab check, as in earlier studies, since real polycrystals resisted up to several times as much. The guests are an ordered array, relaxed from the lowest site that a dilute search found."}, {"for": ["Mn"], "about": "The resistance leaves out the perfect crystals' ballistic one. We found no usable measurement of what a known amount of an impurity adds to a boundary's resistance. On elemental metals' clean boundaries this method missed its lab check, as in earlier studies, since real polycrystals resisted up to several times as much. The guests are an ordered array, relaxed from the lowest site that a dilute search found."}], "members": [{"member": "Ag", "note": "The clean boundary has 0.668 fΩ m² in r²SCAN. In r²SCAN and PBEsol and LAK this cell or the clean one lacks the second, refined self-consistent run, so their difference is less sure.", "r²SCAN": 0.437, "PBEsol": 0.406, "LAK": 0.478}, {"member": "Al", "note": "The clean boundary has 0.668 fΩ m² in r²SCAN. In r²SCAN and PBEsol and LAK this cell or the clean one lacks the second, refined self-consistent run, so their difference is less sure.", "r²SCAN": 0.327, "PBEsol": 0.317, "LAK": 0.341}, {"member": "B", "note": "The clean boundary has 0.666 fΩ m² in r²SCAN. From its start at the searched site the grains slid by 0.7 Å, and neighbours' distances changed by up to 0.3 Å. So the boundary has changed its form, and the added resistance includes that.", "r²SCAN": 0.281, "PBEsol": 0.261, "LAK": 0.298}, {"member": "C", "note": "The clean boundary has 0.666 fΩ m² in r²SCAN. From its start at the searched site the grains slid by 0.7 Å, and neighbours' distances changed by up to 0.6 Å. So the boundary has changed its form, and the added resistance includes that.", "r²SCAN": 0.381, "PBEsol": 0.38, "LAK": 0.372}, {"member": "Cl", "note": "The clean boundary has 0.668 fΩ m² in r²SCAN. In r²SCAN and PBEsol and LAK this cell or the clean one lacks the second, refined self-consistent run, so their difference is less sure.", "r²SCAN": 0.226, "PBEsol": 0.221, "LAK": 0.242}, {"member": "Cu", "note": "The clean boundary has 0.668 fΩ m² in r²SCAN. From its start at the searched site the grains slid by 0.5 Å, and neighbours' distances changed by up to 0.3 Å. So the boundary has changed its form, and the added resistance includes that. In r²SCAN and PBEsol and LAK this cell or the clean one lacks the second, refined self-consistent run, so their difference is less sure.", "r²SCAN": 0.216, "PBEsol": 0.213, "LAK": 0.222}, {"member": "F", "note": "The clean boundary has 0.666 fΩ m² in r²SCAN.", "r²SCAN": 0.341, "PBEsol": 0.305, "LAK": 0.386}, {"member": "H", "note": "The clean boundary has 0.666 fΩ m² in r²SCAN.", "r²SCAN": 0.058, "PBEsol": 0.063, "LAK": 0.053}, {"member": "Mg", "note": "The clean boundary has 0.668 fΩ m² in r²SCAN. In r²SCAN and PBEsol and LAK this cell or the clean one lacks the second, refined self-consistent run, so their difference is less sure.", "r²SCAN": 0.353, "PBEsol": 0.335, "LAK": 0.383}, {"member": "Mn", "r²SCAN": 0.151, "PBEsol": 0.069, "LDA": 0.048}, {"member": "N", "note": "The clean boundary has 0.666 fΩ m² in r²SCAN.", "r²SCAN": 0.331, "PBEsol": 0.327, "LAK": 0.338}, {"member": "Ni", "note": "The clean boundary has 0.666 fΩ m² in r²SCAN. From its start at the searched site the grains slid by 0.5 Å, and neighbours' distances changed by up to 0.4 Å. So the boundary has changed its form, and the added resistance includes that.", "r²SCAN": 0.185, "PBEsol": 0.19, "LAK": 0.182}, {"member": "O", "note": "The clean boundary has 0.666 fΩ m² in r²SCAN. In r²SCAN: the program didn't reach its target for the k-points.", "r²SCAN": 0.347, "PBEsol": 0.345, "LAK": 0.347}, {"member": "P", "note": "The clean boundary has 0.668 fΩ m² in r²SCAN. From its start at the searched site the grains slid by 0.7 Å, and neighbours' distances changed by up to 0.5 Å. So the boundary has changed its form, and the added resistance includes that. In r²SCAN and PBEsol and LAK this cell or the clean one lacks the second, refined self-consistent run, so their difference is less sure.", "r²SCAN": 0.142, "PBEsol": 0.136, "LAK": 0.165}, {"member": "Ru", "note": "The clean boundary has 0.668 fΩ m² in r²SCAN. In r²SCAN and PBEsol and LAK this cell or the clean one lacks the second, refined self-consistent run, so their difference is less sure.", "r²SCAN": 0.091, "PBEsol": 0.092, "LAK": 0.087}, {"member": "S", "note": "The clean boundary has 0.668 fΩ m² in r²SCAN. From its start at the searched site the grains slid by 0.7 Å, and neighbours' distances changed by up to 0.4 Å. So the boundary has changed its form, and the added resistance includes that. In r²SCAN and PBEsol and LAK this cell or the clean one lacks the second, refined self-consistent run, so their difference is less sure.", "r²SCAN": 0.25, "PBEsol": 0.238, "LAK": 0.273}, {"member": "Sc", "note": "The clean boundary has 0.668 fΩ m² in r²SCAN. In r²SCAN and PBEsol and LAK this cell or the clean one lacks the second, refined self-consistent run, so their difference is less sure.", "r²SCAN": 0.329, "PBEsol": 0.314, "LAK": 0.352}, {"member": "Si", "note": "The clean boundary has 0.666 fΩ m² in r²SCAN. From its start at the searched site the grains slid by 0.5 Å, and neighbours' distances changed by up to 0.3 Å. So the boundary has changed its form, and the added resistance includes that.", "r²SCAN": 0.327, "PBEsol": 0.303, "LAK": 0.358}, {"member": "Sn", "note": "The clean boundary has 0.668 fΩ m² in r²SCAN. In r²SCAN and PBEsol and LAK this cell or the clean one lacks the second, refined self-consistent run, so their difference is less sure.", "r²SCAN": 0.416, "PBEsol": 0.382, "LAK": 0.46}, {"member": "Ta", "note": "The clean boundary has 0.668 fΩ m² in r²SCAN. In r²SCAN the guest hardly binds to this boundary, if at all, so it wouldn't gather there. Its site lies 0.0 Å from the plane. In r²SCAN and PBEsol and LAK this cell or the clean one lacks the second, refined self-consistent run, so their difference is less sure.", "r²SCAN": 0.08, "PBEsol": 0.079, "LAK": 0.086}, {"member": "Ti", "note": "The clean boundary has 0.668 fΩ m² in r²SCAN. In r²SCAN the guest hardly binds to this boundary, if at all, so it wouldn't gather there. Its site lies 4.1 Å from the plane, inside a grain. In r²SCAN and PBEsol and LAK this cell or the clean one lacks the second, refined self-consistent run, so their difference is less sure.", "r²SCAN": 0.114, "PBEsol": 0.107, "LAK": 0.124}, {"member": "W", "note": "The clean boundary has 0.668 fΩ m² in r²SCAN. In r²SCAN the guest hardly binds to this boundary, if at all, so it wouldn't gather there. Its site lies 3.1 Å from the plane, inside a grain. In r²SCAN and PBEsol and LAK this cell or the clean one lacks the second, refined self-consistent run, so their difference is less sure.", "r²SCAN": 0.015, "PBEsol": 0.01, "LAK": 0.023}, {"member": "Zn", "note": "The clean boundary has 0.668 fΩ m² in r²SCAN. In r²SCAN and PBEsol and LAK this cell or the clean one lacks the second, refined self-consistent run, so their difference is less sure.", "r²SCAN": 0.264, "PBEsol": 0.257, "LAK": 0.274}], "agreement": {"margin": 0.02, "PBEsol against r²SCAN": {"on_each_member's_sign": {"agree": 22, "disagree": 0, "too_close_to_tell": 1}, "on_each_pair's_order": {"agree": 221, "disagree": 2, "too_close_to_tell": 30}, "mean_difference": -0.0136, "mean_absolute_difference_as_percent_of_the_mean_size": 5.9, "mean_absolute_difference_in_changes_between_members_as_percent_of_their_mean_size": 13.1}, "LAK against r²SCAN": {"on_each_member's_sign": {"agree": 21, "disagree": 0, "too_close_to_tell": 1}, "on_each_pair's_order": {"agree": 204, "disagree": 0, "too_close_to_tell": 27}, "mean_difference": 0.0151, "mean_absolute_difference_as_percent_of_the_mean_size": 6.8, "mean_absolute_difference_in_changes_between_members_as_percent_of_their_mean_size": 13.0}}}, {"quantity": "the added specific resistance at 6.37 guests per nm², in fΩ m²", "methods_and_checks": [{"for": ["Ag", "Al", "B", "C", "Cl", "Cu", "F", "H", "Mg", "N", "Ni", "O", "P", "Ru", "S", "Sc", "Si", "Sn", "Ta", "Ti", "W", "Zn"], "about": "Landauer transmission from plane-wave DFT, in r²SCAN, PBEsol and LAK (the meta-GGA of Lebeda, Aschebrock and Kümmel), across one flat, ordered boundary that r²SCAN relaxed from potentials' proposals. The resistance leaves out the perfect crystals' ballistic one. We found no usable measurement of what a known amount of an impurity adds to a boundary's resistance. On elemental metals' clean boundaries this method missed its lab check, as in earlier studies, since real polycrystals resisted up to several times as much. The guests are an ordered array, relaxed from the lowest site that a dilute search found."}, {"for": ["Mn"], "about": "The resistance leaves out the perfect crystals' ballistic one. We found no usable measurement of what a known amount of an impurity adds to a boundary's resistance. On elemental metals' clean boundaries this method missed its lab check, as in earlier studies, since real polycrystals resisted up to several times as much. The guests are an ordered array, relaxed from the lowest site that a dilute search found."}], "members": [{"member": "Ag", "note": "The clean boundary has 0.668 fΩ m² in r²SCAN. In r²SCAN and PBEsol and LAK this cell or the clean one lacks the second, refined self-consistent run, so their difference is less sure.", "r²SCAN": 0.797, "PBEsol": 0.746, "LAK": 0.882}, {"member": "Al", "note": "The clean boundary has 0.668 fΩ m² in r²SCAN. From its start at the searched site the grains slid by 0.9 Å, and neighbours' distances changed by up to 0.7 Å. So the boundary has changed its form, and the added resistance includes that. In r²SCAN and PBEsol and LAK this cell or the clean one lacks the second, refined self-consistent run, so their difference is less sure.", "r²SCAN": 0.944, "PBEsol": 0.887, "LAK": 0.993}, {"member": "B", "note": "The clean boundary has 0.666 fΩ m² in r²SCAN. From its start at the searched site the grains slid by 0.7 Å, and neighbours' distances changed by up to 0.2 Å. So the boundary has changed its form, and the added resistance includes that.", "r²SCAN": 0.818, "PBEsol": 0.728, "LAK": 0.92}, {"member": "C", "note": "The clean boundary has 0.666 fΩ m² in r²SCAN. From its start at the searched site the grains slid by 0.7 Å, and neighbours' distances changed by up to 0.2 Å. So the boundary has changed its form, and the added resistance includes that.", "r²SCAN": 1.04, "PBEsol": 0.949, "LAK": 1.13}, {"member": "Cl", "note": "The clean boundary has 0.668 fΩ m² in r²SCAN. From its start at the searched site the grains slid by 0.7 Å, and neighbours' distances changed by up to 0.3 Å. So the boundary has changed its form, and the added resistance includes that. In r²SCAN and PBEsol and LAK this cell or the clean one lacks the second, refined self-consistent run, so their difference is less sure.", "r²SCAN": 0.76, "PBEsol": 0.736, "LAK": 0.805}, {"member": "Cu", "note": "The clean boundary has 0.668 fΩ m² in r²SCAN. From its start at the searched site the grains slid by 1.2 Å, and neighbours' distances changed by up to 1.2 Å. So the boundary has changed its form, and the added resistance includes that. In r²SCAN and PBEsol and LAK this cell or the clean one lacks the second, refined self-consistent run, so their difference is less sure.", "r²SCAN": 0.296, "PBEsol": 0.266, "LAK": 0.338}, {"member": "F", "note": "The clean boundary has 0.666 fΩ m² in r²SCAN. From its start at the searched site the grains slid by 0.7 Å, and neighbours' distances changed by up to 0.9 Å. So the boundary has changed its form, and the added resistance includes that.", "r²SCAN": 0.803, "PBEsol": 0.7, "LAK": 0.901}, {"member": "H", "note": "The clean boundary has 0.666 fΩ m² in r²SCAN.", "r²SCAN": 0.149, "PBEsol": 0.153, "LAK": 0.145}, {"member": "Mg", "note": "The clean boundary has 0.668 fΩ m² in r²SCAN. From its start at the searched site the grains slid by 0.4 Å, and neighbours' distances changed by up to 0.2 Å. So the boundary has changed its form, and the added resistance includes that. In r²SCAN and PBEsol and LAK this cell or the clean one lacks the second, refined self-consistent run, so their difference is less sure.", "r²SCAN": 0.869, "PBEsol": 0.816, "LAK": 0.949}, {"member": "Mn", "r²SCAN": 0.284, "PBEsol": 0.116, "LDA": 0.07}, {"member": "N", "note": "The clean boundary has 0.666 fΩ m² in r²SCAN.", "r²SCAN": 0.385, "PBEsol": 0.369, "LAK": 0.412}, {"member": "Ni", "note": "The clean boundary has 0.666 fΩ m² in r²SCAN. From its start at the searched site the grains slid by 1.2 Å, and neighbours' distances changed by up to 1.2 Å. So the boundary has changed its form, and the added resistance includes that.", "r²SCAN": 0.239, "PBEsol": 0.223, "LAK": 0.268}, {"member": "O", "note": "The clean boundary has 0.666 fΩ m² in r²SCAN.", "r²SCAN": 0.338, "PBEsol": 0.302, "LAK": 0.363}, {"member": "P", "note": "The clean boundary has 0.668 fΩ m² in r²SCAN. From its start at the searched site the grains slid by 0.7 Å, and neighbours' distances changed by up to 0.4 Å. So the boundary has changed its form, and the added resistance includes that. In r²SCAN and PBEsol and LAK this cell or the clean one lacks the second, refined self-consistent run, so their difference is less sure.", "r²SCAN": 0.555, "PBEsol": 0.531, "LAK": 0.575}, {"member": "Ru", "note": "The clean boundary has 0.668 fΩ m² in r²SCAN. In r²SCAN and PBEsol and LAK this cell or the clean one lacks the second, refined self-consistent run, so their difference is less sure.", "r²SCAN": 0.096, "PBEsol": 0.096, "LAK": 0.1}, {"member": "S", "note": "The clean boundary has 0.668 fΩ m² in r²SCAN. From its start at the searched site the grains slid by 0.8 Å, and neighbours' distances changed by up to 0.6 Å. So the boundary has changed its form, and the added resistance includes that. In r²SCAN and PBEsol and LAK this cell or the clean one lacks the second, refined self-consistent run, so their difference is less sure.", "r²SCAN": 0.754, "PBEsol": 0.709, "LAK": 0.804}, {"member": "Sc", "note": "The clean boundary has 0.668 fΩ m² in r²SCAN. In r²SCAN and PBEsol and LAK this cell or the clean one lacks the second, refined self-consistent run, so their difference is less sure.", "r²SCAN": 0.989, "PBEsol": 0.924, "LAK": 1.05}, {"member": "Si", "note": "The clean boundary has 0.666 fΩ m² in r²SCAN. From its start at the searched site the grains slid by 1.3 Å, and neighbours' distances changed by up to 1.3 Å. So the boundary has changed its form, and the added resistance includes that.", "r²SCAN": 0.54, "PBEsol": 0.515, "LAK": 0.57}, {"member": "Sn", "note": "The clean boundary has 0.668 fΩ m² in r²SCAN. From its start at the searched site the grains slid by 0.5 Å, and neighbours' distances changed by up to 0.5 Å. So the boundary has changed its form, and the added resistance includes that. In r²SCAN and PBEsol and LAK this cell or the clean one lacks the second, refined self-consistent run, so their difference is less sure.", "r²SCAN": 0.441, "PBEsol": 0.425, "LAK": 0.478}, {"member": "Ta", "note": "The clean boundary has 0.668 fΩ m² in r²SCAN. In r²SCAN the guest hardly binds to this boundary, if at all, so it wouldn't gather there. Its site lies 0.0 Å from the plane. In r²SCAN and PBEsol and LAK this cell or the clean one lacks the second, refined self-consistent run, so their difference is less sure.", "r²SCAN": 0.181, "PBEsol": 0.182, "LAK": 0.186}, {"member": "Ti", "note": "The clean boundary has 0.668 fΩ m² in r²SCAN. In r²SCAN the guest hardly binds to this boundary, if at all, so it wouldn't gather there. Its site lies 4.1 Å from the plane, inside a grain. In r²SCAN and PBEsol and LAK this cell or the clean one lacks the second, refined self-consistent run, so their difference is less sure.", "r²SCAN": 0.316, "PBEsol": 0.287, "LAK": 0.358}, {"member": "W", "note": "The clean boundary has 0.668 fΩ m² in r²SCAN. In r²SCAN the guest hardly binds to this boundary, if at all, so it wouldn't gather there. Its site lies 3.1 Å from the plane, inside a grain. In r²SCAN and PBEsol and LAK this cell or the clean one lacks the second, refined self-consistent run, so their difference is less sure.", "r²SCAN": 0.033, "PBEsol": 0.027, "LAK": 0.047}, {"member": "Zn", "note": "The clean boundary has 0.668 fΩ m² in r²SCAN. From its start at the searched site the grains slid by 1.0 Å, and neighbours' distances changed by up to 0.6 Å. So the boundary has changed its form, and the added resistance includes that. In r²SCAN and PBEsol and LAK this cell or the clean one lacks the second, refined self-consistent run, so their difference is less sure.", "r²SCAN": 0.613, "PBEsol": 0.589, "LAK": 0.649}], "agreement": {"margin": 0.02, "PBEsol against r²SCAN": {"on_each_member's_sign": {"agree": 23, "disagree": 0}, "on_each_pair's_order": {"agree": 236, "disagree": 4, "too_close_to_tell": 13}, "mean_difference": -0.0419, "mean_absolute_difference_as_percent_of_the_mean_size": 8.0, "mean_absolute_difference_in_changes_between_members_as_percent_of_their_mean_size": 11.7}, "LAK against r²SCAN": {"on_each_member's_sign": {"agree": 22, "disagree": 0}, "on_each_pair's_order": {"agree": 225, "disagree": 0, "too_close_to_tell": 6}, "mean_difference": 0.044, "mean_absolute_difference_as_percent_of_the_mean_size": 8.2, "mean_absolute_difference_in_changes_between_members_as_percent_of_their_mean_size": 9.6}}}]}